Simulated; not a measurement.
{"formula": "CdRhNpO6", "space_group": "P-31c", "property": "altermagnetism and spin splitting", "method": {"name": "r²SCAN", "program": "dft", "known_error": "Its classing of a given order agreed with a second analysis for all 137 antiferromagnets in our tests, so it is as sure as the calculated order and structure."}, "notes": ["These values belong to the calculated collinear order, which may well not be the real one, and another order would have others.", "The values leave out spin–orbit coupling.", "The remaining notes are on the crystal's structure and ground state.", "A partly filled 5f shell has several states in r²SCAN, and a calculation can end in one that is up to 0.1 eV per atom above the lowest, with another gap and another ranking of the magnetic orders.", "The moments on neptunium are the spins alone, without the orbital moment, which opposes the spin and is usually as large or larger. The real moments on neptunium, and their order, may be quite different, or they may vanish.", "r²SCAN puts the filled 5f levels of neptunium too high and the empty ones too low, so the real gap may be much wider than r²SCAN's, as it was by 1.5 to 2 eV in our tests of three dioxides.", "The magnetic orders were compared without spin–orbit coupling, which is strong on Rh, and can change which is lowest.", "r²SCAN can choose the wrong magnetic order, or give one to a crystal that really has none."], "caution": "The crystal's structure or ground state is in some doubt; see the notes after the results.", "values": {"is_altermagnet": false, "largest_spin_moment_within_a_sphere_μB": 1.07}, "structure": {"cell": {"a": 5.285, "c": 9.726}, "sites": [["Cd", "2b", 0, 0, 0], ["Rh", "2c", "1/3", "2/3", 0.25], ["Np", "2d", "2/3", "1/3", 0.25], ["O", "12i", 0.0109, 0.3589, 0.1372]], "relaxed_in": "r²SCAN", "starting_structure": "a calculated one from the Alexandria database"}, "ground_state": {"method": "r²SCAN", "program": "dft", "energy_above_hull_meV_per_atom": 77, "magnetic_order": "antiferromagnetic"}, "notes_on_the_results": {"notes": ["In the calculated order, spins are opposed in 2/3 of the Np–Rh pairs at 3.05 Å. The real crystal's pattern can be another.", "It isn't an altermagnet, since a translation takes one spin's atoms to the other's, which makes the two spins' bands the same at every k-point. None of the orders that were searched is one.", "The remaining notes are on the crystal's structure and ground state.", "In its magnetic order, a distortion strains the crystal by up to 1.0% and shifts atoms by up to 0.05 Å, which is averaged out in the structure that is given.", "The ground state's band edges weren't searched for again with spin–orbit coupling, so its gap with that may be too wide."]}}